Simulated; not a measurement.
{"formula": "La2Mg12Ag5", "space_group": "R-3m", "property": "plasma frequency and Fermi velocity", "method": {"name": "r²SCAN", "program": "The DFT code and BoltzTraP2 26.3.1", "known_error": "In our tests on 28 metals, its plasma frequencies missed the measured ones by 13% in the median and were mostly too high, most of all in the magnets Fe and FeSn, at 1.7 and 2.6 times the measured."}, "notes": ["BoltzTraP2 interpolated the bands from 1248 irreducible k-points. The sums over the Fermi surface are at 300 K, without spin–orbit coupling. The plasma frequency is Drude's, unscreened. All electrons are taken to have one mean free path λ, which isn't calculated. Correlations that make electrons heavier are left out."], "structure": {"cell": {"a": 9.99, "c": 14.69}, "sites": [["La", "6c", 0, 0, 0.3397], ["Mg", "18f", 0.2905, 0, 0], ["Mg", "18h", 0.1586, 0.8414, 0.182], ["Ag", "6c", 0, 0, 0.099], ["Ag", "9d", 0.5, 0, 0.5]], "relaxed_in": "r²SCAN", "starting_structure": "a calculated one from the Alexandria database"}, "values": {"plasma_frequency_eV": 3.4, "rms_fermi_velocity_1e5_m_per_s": 4.4, "resistivity_times_mean_free_path_1e-16_ohm_m2": 20.0, "lowest_plasma_frequency_eV": 3.19, "highest_plasma_frequency_eV": 3.78, "resistivity_times_mean_free_path_along_best_axis_1e-16_ohm_m2": 16.5, "resistivity_times_mean_free_path_along_worst_axis_1e-16_ohm_m2": 22.3}, "ground_state": {"method": "r²SCAN", "program": "dft", "energy_above_hull_meV_per_atom": 28, "magnetic_order": "none"}, "notes_on_the_results": {"notes": ["The plasma frequency is 3.19 eV in the ab plane and 3.78 along c, with a root mean square of 3.40. On their own k-mesh, these sums have 0.51 states per eV and atom at the Fermi level.", "The resistivity times λ is 22.3 × 10⁻¹⁶ Ω m² in the ab plane and 16.5 along c, with a harmonic mean of 20.0."]}, "run_times": {"this_property": ["r²SCAN single point with band energies, 9 runs (19 atoms, 112 k-points): from 8 s (bands at 32 k-points) to 95 s (bands at 320 k-points) on 16 vCPUs, summing to 7.5 min.", "BoltzTraP2, band interpolation and Boltzmann transport, 5 runs (19 atoms, 8 bands): from 2 s (32 irreducible k-points) to 10 s (1,248 irreducible k-points) on 4 vCPUs (Intel Xeon), summing to 21 s.", "Together these used 2.0 vCPU-hours."]}}